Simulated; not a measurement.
{"formula": "CaF2", "space_group": "Fm-3m", "property": "surface energy and band edges", "of": {"face": "(3 3 1)", "termination": "F, with Ca at 0.31 Å beneath it as cut"}, "method": {"name": "r²SCAN on a slab, with HSE06 for the band edges that are marked so", "program": "dft", "known_error": "In our tests on ten faces, ionisation energies were on average 0.4 eV off in HSE06 and 0.8 in r²SCAN, and up to 1.1 and 1.7 too low (MgO), and seven faces' affinities 0.3 and 0.4 eV off on average, and up to 0.9 and 1.2; the surface energy is untested."}, "notes": ["The band edges are the crystal's own, and leave out the face's states in the gap.", "The cut breaks 18.6 Ca–F (2.36 Å) bonds per nm², for the two new faces together.", "The slab is bare and stoichiometric. A learned potential (PET-OMat) chose its cut and starting positions, from which r²SCAN relaxed it, with its middle held. A reconstruction may have been missed.", "The remaining notes are on the crystal's structure and ground state.", "The gap of a halide in r²SCAN is typically 25 to 35% too narrow, by our tests."], "caution": "Some of these results are doubtful; see the notes after them.", "values": {"surface_energy_J_per_m2": 0.65, "ionisation_energy_eV": 7.94, "electron_affinity_eV": -0.09, "ionisation_energy_hse06_eV": 8.99, "electron_affinity_hse06_eV": -0.46, "filled_surface_states_above_valence_top_eV": 0.15, "tensile_surface_stress_averaged_over_directions_N_per_m": 1.0, "outer_atoms_move_out_from_slab_middle_A": {"F": 0.0}}, "measured": ["Measured on CaF2 (Fm-3m): ionisation energy 11.96 eV (printed as work function, Fermi energy plus half the gap).", "Measured on CaF2 (Fm-3m): ionisation energy 11.96 eV (printed as work function, counted from valence band top).", "Measured on CaF2 (Fm-3m): surface energy 0.45 J/m² (298 K)."], "structure": {"cell": {"a": 5.439}, "sites": [["Ca", "4a", 0, 0, 0], ["F", "8c", 0.25, 0.25, 0.25]], "relaxed_in": "r²SCAN", "starting_structure": "a measured one from the Crystallography Open Database", "slab": {"atoms": 45, "thickness_A": 18.7, "surface_cell": {"a": 3.85, "b": 8.6, "gamma": 77.1}}}, "ground_state": {"method": "r²SCAN", "program": "dft", "energy_above_hull_meV_per_atom": 0, "magnetic_order": "none"}, "notes_on_the_results": {"notes": ["The slab's lowest empty level lies 0.7 eV below the crystal's conduction band. It isn't counted as a state of the face, since it is bound by under 0.7 eV, if at all, and so probably spreads into the vacuum.", "The gap is wider than any in our tests, so the band edges may be off by more than in those.", "The remaining notes are on the crystal's structure and ground state.", "Only estimates put some other structures of this formula higher, so one may still be lower. They rest partly on a stored DFT result in the DFT code's r²SCAN+rVV10, shifted by a fit to the scale of the DFT code's r²SCAN, and partly on a structure that a learned potential relaxed, and DFT didn't."]}, "run_times": {"this_property": ["The learned potential PET-OMat, first guess at the structure, which DFT may not use (3 atoms): 9 s on 4 vCPUs (AMD EPYC).", "The learned potential PET-OMat, screening and relaxations of candidate slabs, 3 runs (at most 128 atoms): from 33 s (1 face) to 47 s (7 faces) on 16 vCPUs, summing to 1.9 min.", "r²SCAN relaxation in a fixed cell (15 atoms, 25 k-points, cell with vacuum, 4 steps): 11 s on 4 vCPUs (AMD EPYC).", "r²SCAN relaxation in a fixed cell, 7 runs (cell with vacuum): from 7 s (21 atoms, 25 k-points, 2 steps) to 2.5 min (66 atoms, 10 k-points, 3 steps) on 16 vCPUs, summing to 5.9 min.", "r²SCAN single point, 12 runs: from 2 s (3 atoms, 288 k-points) to 35 s (48 atoms, 8 k-points, cell with vacuum) on 4 vCPUs (AMD EPYC), summing to 1.9 min.", "r²SCAN single point, 4 runs (cell with vacuum): from 21 s (30 atoms, 18 k-points) to 46 s (48 atoms, 12 k-points) on 16 vCPUs, summing to 2.1 min.", "r²SCAN single point with band energies, 3 runs: from 1 s (3 atoms, 5×5×5 k-mesh, bands at 1 k-point) to 10 s (21 atoms, 36 k-points, bands at 16 k-points, cell with vacuum) on 4 vCPUs (AMD EPYC), summing to 13 s.", "r²SCAN single point with band energies, 3 runs (cell with vacuum): from 41 s (33 atoms, 24 k-points, bands at 33 k-points) to 67 s (45 atoms, 18 k-points, bands at 32 k-points) on 16 vCPUs, summing to 2.6 min.", "HSE06 single point with band energies (3 atoms, 5×5×5 k-mesh, bands at 2 k-points): 4 s on 16 vCPUs (Intel Xeon).", "HSE06 single point, 4 runs (cell with vacuum): from 28 s (15 atoms, 16 k-points) to 17 min (48 atoms, 8 k-points) on 16 vCPUs, summing to 24 min.", "Together these used 10 vCPU-hours.", "These runs were for 4 cuts of its faces together."]}}